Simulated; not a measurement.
{"formula": "Na2GeSiS4", "space_group": "Pmn2_1", "property": "spin–orbit splittings at the band edges", "method": {"name": "r²SCAN with spin–orbit coupling", "program": "dft", "known_error": "In our tests on 11 semiconductors with no atom heavier than tellurium, r²SCAN's split-off energies were typically 5% under the measured ones (in Carrier and Wei, arXiv:cond-mat/0403409), while its gaps are usually too narrow, and its spin splittings have had only one test against measurement (Sakano et al., arXiv:1205.3005)."}, "notes": ["The bands, and so the gap, were made self-consistent with spin–orbit coupling, with no atom moved.", "Coordinates of k are in the reciprocal axes of the conventional cell.", "The remaining notes are on the crystal's structure and ground state.", "The gap in r²SCAN is typically 20 to 30% too narrow, by our tests."], "structure": {"cell": {"a": 9.128, "b": 7.176, "c": 5.817}, "sites": [["Na", "4b", 0.2424, 0.1728, 0], ["Ge", "2a", 0, 0.7005, 0.0264], ["Si", "2a", 0, 0.3549, 0.5563], ["S", "2a", 0, 0.3899, 0.9265], ["S", "2a", 0, 0.6383, 0.4291], ["S", "4b", 0.1951, 0.2099, 0.4797]], "relaxed_in": "r²SCAN", "starting_structure": "a calculated one from the Alexandria database"}, "values": {"r²SCAN_gap_without_the_coupling_eV": 2.5, "r²SCAN_gap_with_the_coupling_eV": 2.49, "valence_top_at": "near k = (0.46, 0.5, 0)", "conduction_bottom_at": "zone-boundary point k = (0, 0.5, 0)", "valence_spin_splitting_meV": 1, "conduction_spin_splitting_meV": 0, "conduction_spin_splitting_coefficient_α_eV_Å": "under 0.05"}, "ground_state": {"method": "r²SCAN", "program": "dft", "energy_above_hull_meV_per_atom": 64, "magnetic_order": "none"}, "notes_on_the_results": {"notes": ["Without the coupling, neither edge is a threefold level that lies clear of the other bands, so no split-off energy is given.", "Spins at the valence edge: the band's two branches lie 1.3 meV apart. The edge lies 0.029 Å⁻¹ from the zone-boundary point k = (0.5, 0.5, 0), where time reversal makes them meet, and 9.5 meV higher than the band there. That is more than the splitting, so the edge has been moved by something else, and no linear coefficient describes it.", "Spins at the conduction edge: the band's two branches lie within 1 meV of each other. Near the zone-boundary point k = (0, 0.5, 0) they have no splitting that is linear in k, or one with a coefficient under 0.05 eV Å. The fit gives about 0.010, which is too small to be resolved here."]}, "run_times": {"this_property": ["r²SCAN+SOC single point with band energies (16 atoms, 24 k-points, with a search for the band edges over many further k-points): 1.8 min on 16 vCPUs (Intel Xeon)."]}}